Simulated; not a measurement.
{"formula": "ScHfRuZn", "space_group": "P4mm", "property": "Mössbauer parameters", "of": {"nucleus": "99Ru"}, "method": {"name": "r²SCAN", "program": "dft", "known_error": "In our tests its isomer shifts missed 11 measured ones by 0.06 mm/s on average, of a range of 1.9."}, "notes": ["The parameters are for atoms at rest. Velocities are for the γ ray of 89.4 keV. The coupling is eQVzz, for the excited level's tabulated quadrupole moment Q of +231 mb (Stone, IAEA, INDC(NDS)-0833, 2021).", "The isomer shift is against Ru metal, from the density at the nucleus by a straight line that is fitted to the measured shifts of 11 sites. Four of those are complex ions, which we calculated in salts of our own choice. We haven't compared this nucleus's calculated couplings with measured ones.", "Spin–orbit coupling is left out, which can move the gradients at and beside Hf. In our tests it moved some heavy elements' by next to nothing, and Bi's in Bi₂Se₃ by over half."], "values": {"sites": {"Ru": {"isomer_shift_mm_per_s": -0.01, "quadrupole_coupling_mm_per_s": 0.15, "Vzz_1e21_V_per_m2": 1.98, "asymmetry": 0, "Vzz_axis": "along c"}}}, "structure": {"cell": {"a": 3.255, "c": 6.608}, "sites": [["Sc", "1a", 0, 0, 0], ["Hf", "1a", 0, 0, 0.4776], ["Ru", "1b", 0.5, 0.5, 0.2521], ["Zn", "1b", 0.5, 0.5, 0.7396]], "relaxed_in": "r²SCAN", "starting_structure": "a calculated one from the Alexandria database"}, "ground_state": {"method": "r²SCAN", "program": "dft", "energy_above_hull_meV_per_atom": 74, "magnetic_order": "none"}, "notes_on_the_results": {"notes": ["By Löwdin's projections, Ru's d orbitals hold 7.48 electrons, and dxy + dx²−y² − (dxz + dyz)/2 − dz² is −0.05, with z along the axis of Vzz. These counts move charge from anions to cations, so they compare only between sites with like neighbours, and to about 0.03 electron. A positive imbalance makes Vzz more positive, but uneven p orbitals, which aren't counted, often outweigh it."]}, "run_times": {"this_property": ["r²SCAN single point with electric field gradients (4 atoms, 13,824 k-points): 25 s on 16 vCPUs (AMD EPYC).", "r²SCAN single point with electric field gradients (4 atoms, 5,776 k-points): 79 s on 4 vCPUs (Intel Xeon).", "r²SCAN single point (4 atoms, 2,800 k-points): 62 s on 4 vCPUs (Intel Xeon).", "Together these used 16 vCPU-minutes."]}}